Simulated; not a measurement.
{"formula": "Eu2Cu6P5", "space_group": "I4/mmm", "property": "Raman spectrum", "method": {"name": "harmonic modes at Γ, from force constants by displacements in r²SCAN", "program": "The DFT code, with our own scripts for the modes and their symmetries", "known_error": "In our tests on 8 metals, half of 23 measured Raman lines were met within 2.1%, but three were 13 to 15% off."}, "notes": ["Only a few kinds of bond are examined in naming a mode's motion, so it may also stretch others.", "The lines' areas aren't calculated.", "Scattering by magnons is left out.", "The k-points can move a metal's low modes far: in our tests a denser mesh raised one by half in one metal, and made a large imaginary one real in another.", "The remaining notes are on the crystal's structure and ground state.", "r²SCAN puts Eu's filled 4f levels too high, which narrows the gap of a compound of divalent Eu or closes it, and its volume can be 5% too small. It also binds trivalent Eu too weakly, by about 0.6 eV for each Eu atom beyond its usual error, in our test against measurement.", "r²SCAN can choose the wrong magnetic order in a metal."], "caution": "Some of these results are doubtful; see the notes after them.", "values": {"lines_allowed_by_symmetry": 12, "strongest_line_cm-1": null, "strongest_line_percent_of_area": null, "strongest_line_efficiency_1e-9_per_cm_per_sr": null, "total_efficiency_1e-9_per_cm_per_sr": null, "lines": [{"frequency_cm-1": 49, "symmetry": "Eg", "kinetic_energy_and_motion": "Cu 69%, Eu 16%"}, {"frequency_cm-1": 60, "symmetry": "Eg", "kinetic_energy_and_motion": "Cu 70%, P 21%"}, {"frequency_cm-1": 94, "symmetry": "Eg", "kinetic_energy_and_motion": "Eu 62%, Cu 38%"}, {"frequency_cm-1": 100, "symmetry": "A1g", "kinetic_energy_and_motion": "Eu 91%"}, {"frequency_cm-1": 122, "symmetry": "Eg", "kinetic_energy_and_motion": "Cu 91%"}, {"frequency_cm-1": 128, "symmetry": "B1g", "kinetic_energy_and_motion": "Cu 100%"}, {"frequency_cm-1": 163, "symmetry": "B1g", "kinetic_energy_and_motion": "Cu 100%"}, {"frequency_cm-1": 175, "symmetry": "A1g", "kinetic_energy_and_motion": "Cu 88%"}, {"frequency_cm-1": 237, "symmetry": "A1g", "kinetic_energy_and_motion": "P 96%; stretches Cu–P"}, {"frequency_cm-1": 258, "symmetry": "Eg", "kinetic_energy_and_motion": "P 83%; stretches Cu–P"}, {"frequency_cm-1": 272, "symmetry": "Eg", "kinetic_energy_and_motion": "P 80%, Cu 20%; stretches Cu–P"}, {"frequency_cm-1": 363, "symmetry": "A1g", "kinetic_energy_and_motion": "P 100%; stretches P–P and Cu–P"}], "optical_modes_by_where_symmetry_allows_them": {"Raman": "4A1g + 2B1g + 6Eg", "infrared": "5A2u + 6Eu", "neither Raman nor infrared": "B2u"}}, "structure": {"cell": {"a": 4.02, "c": 24.631}, "sites": [["Eu", "4e", 0, 0, 0.1487], ["Cu", "4d", 0, 0.5, 0.25], ["Cu", "8g", 0, 0.5, 0.0523], ["P", "2a", 0, 0, 0], ["P", "4e", 0, 0, 0.302], ["P", "4e", 0, 0, 0.3953]], "relaxed_in": "r²SCAN", "starting_structure": "a measured one from the Crystallography Open Database"}, "ground_state": {"method": "r²SCAN", "program": "dft", "energy_above_hull_meV_per_atom": 0, "magnetic_order": "ferromagnetic", "kind_of_order_is_decided_in_this_method": false}, "notes_on_the_results": {"notes": ["In r²SCAN the crystal has no gap, so any laser would be in resonance.", "A separate calculation of its harmonic spectrum, by frozen waves, found no imaginary mode at its own wavevectors.", "The remaining notes are on the crystal's structure and ground state.", "The magnetic order is undecided, since the lowest states are too close to rank with confidence."]}, "run_times": {"this_property": ["r²SCAN finite-difference Γ-point phonons with their ground state (13 atoms, 576 k-points, spin-polarised): 28 min on 16 vCPUs (Intel Xeon)."]}}